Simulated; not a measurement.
{"formula": "Li4I3Br", "space_group": "Pmn2_1", "property": "Bader charges", "method": {"name": "r²SCAN+rVV10, with Bader's analysis of the density", "program": "our DFT code", "known_error": "In our tests on over 100 crystals, our DFT code's and VASP's mean charges of an element differed by 0.01 e in the median, and by about 0.3 e at most, in perchlorates, where our DFT code's match a calculation with all the electrons."}, "notes": ["A Bader charge is not an oxidation state: in a salt it's usually smaller, and in an alloy it also counts how the atoms share the space.", "Our own script averages the atoms' charges, and gives any maximum of the density on a bond between two like atoms of a non-metal or metalloid to those atoms.", "The values leave out spin–orbit coupling.", "The remaining notes are on the crystal's structure and ground state.", "The gap of a halide in r²SCAN+rVV10 is typically 25 to 35% too narrow, by our tests.", "With spin–orbit coupling a gap in r²SCAN+rVV10 is usually too narrow, so it needn't be nearer the real one than the gap without."], "structure": {"cell": {"a": 8.819, "b": 7.637, "c": 7.138}, "sites": [["Li", "2a", 0, 0.1438, 0], ["Li", "2a", 0, 0.8281, 0.4668], ["Li", "4b", 0.2365, 0.6753, 0.0006], ["I", "2a", 0, 0.1602, 0.6139], ["I", "4b", 0.2491, 0.3315, 0.1146], ["Br", "2a", 0, 0.8305, 0.1135]], "relaxed_in": "r²SCAN+rVV10", "starting_structure": "a calculated one from the Alexandria database"}, "values": {"mean_charges_e": {"Li": 0.89, "I": -0.89, "Br": -0.92}, "mean_basin_volumes_Å3": {"Li": 4.1, "I": 58.2, "Br": 47.5}}, "ground_state": {"method": "r²SCAN+rVV10", "program": "our DFT code", "energy_above_hull_meV_per_atom": 7, "magnetic_order": "none"}, "run_times": {"this_property": ["Our DFT code, r²SCAN+rVV10 single point with Bader charges (16 atoms, 96 k-points): 13 s on 16 vCPUs (AMD EPYC)."]}}